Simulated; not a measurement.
{"formula": "ScAsO4", "space_group": "Cmcm", "property": "lattice thermal conductivity", "of": {"temperature_K": 300}, "method": {"name": "the phonons' Boltzmann equation with three-phonon, four-phonon and isotope scattering, and wave-like tunnelling between branches, on forces from r²SCAN", "program": "The DFT code, phono3py 4.13 and FourPhonon 1.3, with our own scripts for the force constants", "known_error": "In our test of r²SCAN near 300 K on 44 crystals that are bonded in three dimensions, it lay typically 13% above single crystals' measured values and 50% above polycrystals', and one in ten was off by a factor of 2."}, "notes": ["The conductivity is a mean over directions, for the perfect lattice as it is at 0 K, whether or not that survives to this temperature.", "The force constants were fitted to the forces in 118 randomly displaced supercells, with Born charges found by perturbation theory with r²SCAN.", "The strongest bonds set the cubic forces' share, which says little of a loosely held atom.", "The carriers' medians are weighted by the heat that each mode carries, and that of the free path needn't be the product of the other two. These medians follow whichever modes still carry the heat, so more scattering can raise them.", "Branches are counted from the lowest at each wavevector.", "The phonons' mesh has 630 wavevectors, and a listed mode's share of the heat is that of all its equivalent wavevectors together. The modes nearest Γ also stand for the longer waves that the mesh misses, so their shares, and those of the lowest frequencies, depend on the mesh.", "Tunnelling between branches is in the conductivity, and is left out of the shares of the heat and of the medians.", "The crystal is taken as perfectly ordered, and any mixing of its elements on one kind of site, as in a solid solution, would usually lower the conductivity, and greatly if their masses differ widely.", "An element's sites are numbered in the order in which the structure lists them.", "Wavevectors q are in the reciprocal axes of the conventional cell. After ≡ comes the shortest equivalent one.", "The remaining notes are on the crystal's structure and ground state.", "The gap in r²SCAN is typically 20 to 30% too narrow, by our tests."], "caution": "The crystal's structure or ground state is in some doubt; see the notes after the results.", "values": {"conductivity_W_per_m_K": 11, "conductivity_by_axis_W_per_m_K": {"a": 13, "b": 7.7, "c": 12}, "isotopically_pure_conductivity_W_per_m_K": 11, "conductivity_in_100_nm_grains_W_per_m_K": 7.3, "conductivity_by_axis_within_one_100_nm_grain_W_per_m_K": {"a": 8.6, "b": 5.1, "c": 8.2}, "frequency_below_which_heat_is_carried_in_100_nm_grains_cm-1": {"50%": 107, "90%": 286}, "percent_of_heat_by_the_lowest_three_branches_in_100_nm_grains": 56, "lattice_thermal_diffusivity_mm2_per_s": 4.6, "isochoric_heat_capacity_MJ_per_m3_K": 2.34, "heat_carriers": {"median_free_path_nm": 32, "median_speed_km_per_s": 3.2, "median_lifetime_ps": 9.2, "percent_of_heat_capacity_that_carries_half_the_heat": 1.7}, "frequency_below_which_heat_is_carried_cm-1": {"50%": 80, "90%": 242}, "percent_of_heat_by_frequency_cm-1": {"0 to 50": 24, "50 to 100": 37, "100 to 150": 16, "150 to 200": 6, "200 to 250": 7, "250 to 300": 3, "300 to 350": 2, "over 350": 4}, "percent_of_heat_by_branch": {"1": 24, "2": 24, "3": 21, "4": 5, "5": 3, "6": 2, "7 to 36": 21}, "modes_that_carry_the_most_heat": [{"branch": 3, "at": "q = (1/9, 0, 0)", "equivalent_wavevectors": 2, "frequency_cm-1": 52, "speed_km_per_s": 7.5, "lifetime_ps": 43, "percent_of_heat": 3.2}, {"branch": 2, "at": "q = (1/9, 0, 1/7)", "equivalent_wavevectors": 4, "frequency_cm-1": 38, "speed_km_per_s": 3.6, "lifetime_ps": 74, "percent_of_heat": 2.5}, {"branch": 3, "at": "q = (1/9, 1/5, 0)", "equivalent_wavevectors": 4, "frequency_cm-1": 65, "speed_km_per_s": 6.7, "lifetime_ps": 19, "percent_of_heat": 2.3}, {"branch": 2, "at": "q = (1/9, 1/5, 1/7)", "equivalent_wavevectors": 8, "frequency_cm-1": 49, "speed_km_per_s": 3.7, "lifetime_ps": 35, "percent_of_heat": 2.3}, {"branch": 3, "at": "q = (0, 0, 1/7)", "equivalent_wavevectors": 2, "frequency_cm-1": 42, "speed_km_per_s": 5.5, "lifetime_ps": 41, "percent_of_heat": 1.8}, {"branch": 3, "at": "q = (1/9, 0, 1/7)", "equivalent_wavevectors": 4, "frequency_cm-1": 67, "speed_km_per_s": 6.7, "lifetime_ps": 14, "percent_of_heat": 1.5}, {"branch": 3, "at": "q = (0, 1/5, 0)", "equivalent_wavevectors": 2, "frequency_cm-1": 41, "speed_km_per_s": 5.0, "lifetime_ps": 33, "percent_of_heat": 1.5}, {"branch": 2, "at": "q = (1/9, 0, 0)", "equivalent_wavevectors": 2, "frequency_cm-1": 27, "speed_km_per_s": 4.0, "lifetime_ps": 68, "percent_of_heat": 1.5}], "heat_capacity_weighted_anharmonic_linewidth_percent_of_frequency": 1.6, "cubic_forces_at_classical_thermal_displacements_percent_of_harmonic": 15, "four_phonon_percent_of_heat_carrying_phonons_scattering": 4, "tunnelling_percent_of_conductivity": 4}, "structure": {"cell": {"a": 5.533, "b": 8.27, "c": 6.686}, "sites": [["Sc", "4a", 0, 0, 0], ["As", "4c", 0, 0.3527, 0.25], ["O", "8f", 0, 0.2437, 0.0415], ["O", "8g", 0.248, 0.9737, 0.25]], "relaxed_in": "r²SCAN", "starting_structure": "a calculated one from the Alexandria database"}, "ground_state": {"method": "r²SCAN", "program": "dft", "energy_above_hull_meV_per_atom": 38, "magnetic_order": "none"}, "notes_on_the_results": {"notes": ["The conductivity would be 5% higher without four-phonon scattering, and unchanged in the relaxation-time approximation.", "Our own correction for the longest sound waves, which phono3py's mesh samples poorly, gives 12% of the conductivity.", "The grains' walls are taken to scatter every phonon. The conductivity in grains includes 0.42 W/(m K) of tunnelling, which was calculated again with the walls' scattering added to the modes' widths. The values by axis within one grain include tunnelling.", "Tunnelling isn't calculated again for the mean values without four-phonon scattering and with one isotope of each element, but is held at 0.42 W/(m K).", "By the fitted force constants, the lowest optical mode at Γ is 126 cm⁻¹, moving the atoms mostly along c, with 57% of its kinetic energy on As and 43% on O (41% on O1); and the lowest mode of the waves that double the cell, at the zone-boundary point q = (1, 0, 0) ≡ (0, 1, 0), is 64 cm⁻¹, moving the atoms mostly along a, with 40% of its kinetic energy on Sc, 37% on As and 23% on O (23% on O2). A mode can be low because its atoms are heavy, so these shares needn't show which atom is held most loosely.", "A separate calculation of its harmonic spectrum, by frozen waves, found no imaginary mode at its own wavevectors.", "The remaining notes are on the crystal's structure and ground state.", "The crystal lies 38 meV per atom above another structure of this formula, one from the Materials Project in space group I4_1/amd."]}, "run_times": {"this_property": ["Drawing of randomly displaced supercells: 2 s on 4 vCPUs (Intel Xeon).", "r²SCAN single point, 82 runs: from 11 s (36 atoms, 6 k-points) to 23 s (48 atoms, 2×2×2 k-mesh) on 4 vCPUs (AMD EPYC), summing to 23 min.", "r²SCAN single point, 40 runs: from 5 s to 14 s (both of those: 60 atoms, 6 k-points) on 16 vCPUs, summing to 5.4 min.", "r²SCAN DFPT permittivity and Born charges with their ground state (12 atoms, 60 k-points, further k-points of its own for the field's response): 22 s on 16 vCPUs (Intel Xeon).", "phono3py and FourPhonon, phonon Boltzmann transport with three-phonon scattering and randomly sampled four-phonon processes, after a fit of force constants to given forces (12 atoms, 630 three-phonon q-points): 3.5 min on 16 vCPUs (AMD EPYC).", "Together these used 4.0 vCPU-hours."]}}